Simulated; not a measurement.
{"formula": "Sc2NiIr", "space_group": "Fm-3m", "property": "relaxed structure and formation energy", "method": {"name": "r²SCAN", "program": "our DFT code", "known_error": "On alloys and other crystals with few anions or none in our tests, it missed measured formation enthalpies by 0.05 eV per atom and volumes by 1.5% on average. Its competing phases and elements may have used one too. Put on one zero, their energies agreed within 0.13 meV per atom in nine of ten, but about one magnetic run in fifty ended in another state."}, "notes": ["A learned potential took the relaxation's first steps, and DFT finished it. No distortion of lower symmetry was looked for, except any that an order of spins or orbitals brings, so the crystal may be unstable against one.", "The values with spin–orbit coupling rest on a further run, with no atom moved. All the others leave it out. In our tests on six compounds, our DFT code and VASP differed by 0.01 eV per atom on average in the coupling's effect on the formation energy.", "The hull is built from a list of measured and predicted phases of these elements, in the same method. Most of those were relaxed by a learned potential and then loosely by DFT, which in a few left the potential's cell as it was.", "In our tests the cohesive energies of 22 transition metals missed by 0.4 eV per atom on average, and a compound carries its elements' errors in proportion.", "The states at the Fermi level are averaged over about 0.1 eV.", "The formation energy is relative to hcp Sc (ferromagnetic in r²SCAN, unlike the real metal; the moments lower that metal by about 40 meV per Sc atom), ferromagnetic fcc Ni and fcc Ir.", "Our list of phases has no other structure of this formula, so none was compared.", "The relaxed crystal is itself among the listed phases, one from the Materials Project."], "structure": {"cell": {"a": 6.371}, "sites": [["Sc", "8c", 0.25, 0.25, 0.25], ["Ni", "4a", 0, 0, 0], ["Ir", "4b", 0.5, 0.5, 0.5]], "relaxed_in": "r²SCAN", "before_relaxation": {"source": "a calculated one from the Materials Project", "space_group": "Fm-3m", "cell": {"a": 6.382}, "sites": [["Sc", "8c", 0.25, 0.25, 0.25], ["Ni", "4a", 0, 0, 0], ["Ir", "4b", 0.5, 0.5, 0.5]]}}, "values": {"formation_energy_eV_per_atom": -0.826, "energy_above_hull_meV_per_atom": 0, "cohesive_energy_eV_per_atom": 5.78, "band_gap_eV": 0.0, "states_at_fermi_level_per_eV_per_atom": 0.54, "unenhanced_sommerfeld_coefficient_mJ_per_K2_per_mol_of_atoms": 1.28, "density_g_per_cm3": 8.75, "volume_Å3_per_atom": 16.16, "magnetic_order": "none", "formation_energy_with_spin_orbit_eV_per_atom": -0.816, "band_gap_with_spin_orbit_eV": 0.0, "states_at_fermi_level_with_spin_orbit_per_eV_per_atom": 0.58, "dimensions_of_bonding": 3, "is_polar": false, "nearest_neighbours_Å": {"Sc–Ir": 2.76, "Sc–Ni": 2.76}, "neighbours": {"Sc": "4 Ir at 2.76 Å, 4 Ni at 2.76 Å and 6 Sc at 3.19 Å", "Ni": "8 Sc at 2.76 Å and 6 Ir at 3.19 Å", "Ir": "8 Sc at 2.76 Å and 6 Ni at 3.19 Å"}, "lowest_mixture_of_other_formulas": [{"formula": "Sc3Ni2Ir", "space_group": "P-3m1", "share_of_atoms": 0.5, "formation_energy_eV_per_atom": -0.703, "structure_is_from": "Alexandria"}, {"formula": "Sc3NiIr2", "space_group": "P-3m1", "share_of_atoms": 0.5, "formation_energy_eV_per_atom": -0.923, "structure_is_by_analogy": true}], "energy_above_that_mixture_meV_per_atom": -13}, "notes_on_the_results": {"notes": ["No lower state came from starting with parallel or opposed spins."]}, "run_times": {"relaxation_and_ground_state": ["The learned potential PET-OMat, first guess at the structure, which DFT may not use (4 atoms): 8 s on 4 vCPUs (Intel Xeon).", "Our DFT code, r²SCAN single point, 7 runs: from 4 s (4 atoms, 8×8×8 k-mesh, light settings) to 15 s (8 atoms, 256 k-points, spin-polarised, light settings) on 4 vCPUs (AMD EPYC), summing to 57 s.", "Our DFT code, r²SCAN relaxation, 2 runs (4 atoms, 4 steps): 7 s (8×8×8 k-mesh) and 12 s (15×15×15 k-mesh) on 4 vCPUs (AMD EPYC).", "Our DFT code, r²SCAN single point with band energies (4 atoms, 9×9×9 k-mesh, bands at 132 k-points): 8 s on 4 vCPUs (AMD EPYC).", "Our DFT code, r²SCAN single point with density of states (4 atoms, 13×13×13 k-mesh): 8 s on 4 vCPUs (AMD EPYC).", "Our DFT code, r²SCAN+SOC single point with density of states (4 atoms, 13×13×13 k-mesh): 9 s on 16 vCPUs (AMD EPYC).", "Together these used 9.1 vCPU-minutes."]}}